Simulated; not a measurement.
{"formula": "CaMn(HAsO4)2·2H2O", "space_group": "P-1", "property": "band gap and magnetic moments under pressure", "method": {"name": "r²SCAN+U+rVV10 (U = 1.7 eV on Mn), from cells of slightly less and more volume with the shape and atoms relaxed, at 0 K", "program": "dft", "known_error": "In our tests of r²SCAN on nine mostly stiff crystals without moments, the gap's dE/d ln V was on average 1.0 eV from the measured one and its dE/dP 7 meV per GPa, though a soft crystal's error per GPa can be many times that, and those tests say nothing of a magnet's slopes."}, "notes": ["Its molecules, chains or layers are only weakly bound to one another, so the modulus, and any slope per GPa, is rough.", "The remaining notes are on the crystal's structure and ground state.", "In our tests on oxides of divalent Mn or Ni, the gap in r²SCAN with a U was mostly too narrow, by up to 1.8 eV.", "r²SCAN+U+rVV10 can choose the wrong magnetic order, or give one to a crystal that really has none."], "caution": "Some of these results are doubtful; see the notes after them.", "values": {"gap_slope_with_pressure_meV_per_GPa": -18.3, "gap_slope_with_log_volume_eV": 0.87, "least_direct_gap_slope_with_log_volume_eV": 0.87, "log_moment_slope_with_log_volume": 0.02, "hydrostatic_bulk_modulus_GPa": 47.5}, "structure": {"cell": {"a": 6.938, "b": 7.566, "c": 8.389, "alpha": 83.77, "beta": 82.16, "gamma": 81.4}, "sites": [["Ca", "2i", 0.1297, 0.393, 0.1711], ["Mn", "2i", 0.3348, 0.6545, 0.4228], ["H", "2i", 0.1483, 0.1048, 0.9444], ["H", "2i", 0.2432, -0.0336, 0.6857], ["H", "2i", 0.2213, 0.0175, 0.104], ["H", "2i", 0.2924, 1.0176, 0.341], ["H", "2i", 0.4245, 0.716, 0.0524], ["H", "2i", 0.5013, 0.9267, 0.2643], ["As", "2i", 0.1662, 0.2696, 0.5799], ["As", "2i", 0.3654, 0.6324, 0.8185], ["O", "2i", 0.0546, 0.6291, 0.3456], ["O", "2i", 0.1365, 0.1196, 0.0593], ["O", "2i", 0.1602, 0.1925, 0.402], ["O", "2i", 0.1799, 0.5276, 0.9102], ["O", "2i", 0.2333, 0.092, 0.7214], ["O", "2i", 0.3072, 0.765, 0.6534], ["O", "2i", 0.341, 0.403, 0.5729], ["O", "2i", 0.3627, 0.9101, 0.2867], ["O", "2i", 0.4166, 0.7836, 0.9462], ["O", "2i", 0.4222, 0.5092, 0.205]], "relaxed_in": "r²SCAN+U+rVV10 (U = 1.7 eV on Mn)", "starting_structure": "a measured one from the Crystallography Open Database"}, "ground_state": {"method": "r²SCAN+U+rVV10", "program": "dft", "energy_above_hull_meV_per_atom": 10, "band_gap_eV": 2.98, "magnetic_order": "antiferromagnetic"}, "notes_on_the_results": {"notes": ["With 2% less and more volume (steps of 0.02 in ln V), and the shape and atoms relaxed, in the same magnetic order, the pressure changes by +1.02 and −0.88 GPa, which is a bulk modulus of 47.5 GPa. Each 1% of volume changes a by 0.26%, b by 0.52% and c by 0.32%, and the angles too.", "The r²SCAN+U+rVV10 gap changes by −19 meV when squeezed and by +16 meV when stretched, so dE/d ln V is 0.87 eV and dE/dP is −18.3 meV per GPa.", "The gap stays direct, so the least direct gap has nearly the same slope.", "The integral of the spin density's size, which is 0.25 μB per atom, changes by −0.04% when squeezed and by +0.04% when stretched, so d ln m/d ln V is 0.02.", "A slope of under 1 eV in the volume is within the method's error, so even its sign is unsure."]}, "run_times": {"this_property": ["r²SCAN+U+rVV10 relaxation in a fixed cell, 9 runs (80 atoms, 48 k-points, spin-polarised): from 2.5 min (4 steps) to 3.9 min (7 steps) on 16 vCPUs (AMD EPYC), summing to 30 min.", "r²SCAN+U+rVV10 single point with band energies, 3 runs (80 atoms, 48 k-points, spin-polarised): from 1.8 min (bands at 46 k-points) to 2.2 min (bands at 52 k-points) on 16 vCPUs (AMD EPYC), summing to 5.8 min.", "Together these used 9.5 vCPU-hours."]}}